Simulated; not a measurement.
{"formula": "Cs6HBr5", "space_group": "C2/m", "property": "effective masses", "method": {"name": "r²SCAN+rVV10 without spin–orbit coupling or phonons, as the bare bands' conductivity masses, averaged over each edge's carriers at 300 K", "program": "The DFT code and BoltzTraP2 26.3.1", "known_error": "We have no test on bands as narrow as its holes', whose masses depend strongly on the functional, and whose real carriers often hop as small polarons, while in our tests the electrons' masses of 12 semiconductors were 8% off HSE06's."}, "notes": ["A carrier's mass is the harmonic mean over directions.", "The distance to the next band is the least at one k-point, among the states within 0.1 eV of the edge.", "A density-of-states mass gives the effective density of states at 300 K, and can lie under the conductivity mass where a band isn't parabolic.", "Values are capped at 50 mₑ. A heavier mass is only rough, and the interpolation's noise can make it far too light.", "Coordinates of k are in the reciprocal axes of the conventional cell.", "The remaining notes are on the crystal's structure and ground state.", "The gap in r²SCAN+rVV10 is typically 20 to 30% too narrow, by our tests."], "values": {"electron_mass_mₑ": 0.71, "electron_masses_by_direction_mₑ": {"at 12° from the normal to the ab plane": 0.69, "along b": 0.71, "at 12° from a": 0.72}, "electron_density_of_states_mass_mₑ": 0.69, "effective_density_of_conduction_states_at_300_K_per_cm3": 1.4e+19, "conduction_bottom_at": "Γ", "distance_to_the_next_conduction_band_eV": 0.58, "hole_mass_mₑ": 41, "hole_masses_by_direction_mₑ": {"at 6° from [10−1]": 22, "at 6° from [101]": "over 50", "along b": "over 50"}, "hole_density_of_states_mass_mₑ": 17, "effective_density_of_valence_states_at_300_K_per_cm3": 1.8e+21, "valence_top_at": "near k = (0.39, 1, −0.16)", "distance_to_the_next_valence_band_eV": 1.64}, "structure": {"cell": {"a": 8.706, "b": 15.068, "c": 8.694, "beta": 109.62}, "sites": [["Cs", "4i", 0.2323, 0, 0.7574], ["Cs", "8j", 0.2357, 0.1572, 0.2377], ["H", "2a", 0, 0, 0], ["Br", "2d", 0, 0.5, 0.5], ["Br", "4g", 0, 0.3353, 0], ["Br", "4h", 0, 0.1743, 0.5]], "relaxed_in": "r²SCAN+rVV10", "starting_structure": "a calculated one from the Alexandria database"}, "ground_state": {"method": "r²SCAN+rVV10", "program": "dft", "energy_above_hull_meV_per_atom": 49, "magnetic_order": "none"}, "notes_on_the_results": {"notes": ["Holes, whose edge lies at a point near k = (0.39, 1, −0.16): 22.0 mₑ at 6° from [10−1], 70 at 6° from [101] and 73 along b, with a harmonic mean of 40.8. Their density-of-states mass, with all bands and valleys, is 17.3 mₑ. At the edge's own wavevector, the next band lies 1.80 eV lower. Among the states within 0.1 eV of the edge, that vertical distance falls to about 1.64 eV."]}, "run_times": {"this_property": ["r²SCAN+rVV10 single point with band energies, 5 runs (12 atoms, 3×3×3 k-mesh): from 9 s (bands at 39 k-points) to 37 s (bands at 320 k-points) on 16 vCPUs (Intel Xeon), summing to 1.9 min.", "r²SCAN+rVV10 single point with band energies (12 atoms, 3×3×3 k-mesh, bands at 1 k-point): 11 s on 4 vCPUs (Intel Xeon).", "BoltzTraP2, band interpolation and Boltzmann transport (12 atoms, 3 bands, 399 irreducible k-points): 3 s on 4 vCPUs (Intel Xeon).", "Together these used 32 vCPU-minutes."]}}